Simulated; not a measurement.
{"formula": "Cu2Fe3P6TeO24", "space_group": "P1", "property": "relaxed structure and formation energy", "method": {"name": "r²SCAN+U (U = 2.5 eV on Fe)", "program": "dft", "known_error": "On oxides and halides with a U in our tests, it missed measured formation enthalpies by 0.03 eV per atom and volumes by 1% on average. Its competing phases and elements may have used any of our builds. Put on one zero, their energies agreed within 0.13 meV per atom in nine of ten, but about one magnetic run in fifty ended in another state."}, "notes": ["A learned potential took the relaxation's first steps, and DFT finished it. No distortion of lower symmetry was looked for, except any that an order of spins or orbitals brings, so the crystal may be unstable against one.", "The values with spin–orbit coupling rest on a further run, with no atom moved and the spins started along c. All the others leave it out.", "The hull is built from a list of measured and predicted phases of these elements, in the same method. Most of those were relaxed by a learned potential and then loosely by DFT, which in a few left the potential's cell as it was.", "The energies of the metals with a U, and of O₂, F₂ and Cl₂, each have a shift that is fitted to measured formation enthalpies.", "The states at the Fermi level are averaged over about 0.1 eV.", "A label such as Cu1 counts that element's sites, in the structure's order.", "r²SCAN binds monovalent Cu in oxides too weakly against divalent Cu and the metal, by about 0.1 eV for each Cu atom in our test against measurement. So it makes Cu₂O unstable against CuO and Cu, though the real one is stable.", "r²SCAN+U can choose the wrong magnetic order, or give one to a crystal that really has none."], "caution": "Some of these results are doubtful; see the notes after them.", "structure": {"cell": {"a": 8.408, "b": 8.493, "c": 8.551, "alpha": 61.98, "beta": 61.55, "gamma": 60.44}, "sites": [["Cu", "1a", 0, 0, 0], ["Cu", "1a", 0.4197, 0.7042, 0.6348], ["Fe", "1a", 0.1263, 0.1558, 0.5616], ["Fe", "1a", 0.3249, 0.3536, 0.9442], ["Fe", "1a", 0.8346, 0.8674, 0.4311], ["P", "1a", 0.0109, 0.7659, 0.7668], ["P", "1a", 0.2235, 0.5454, 0.249], ["P", "1a", 0.4475, 0.0393, 0.7476], ["P", "1a", 0.52, 0.9595, 0.2549], ["P", "1a", 0.7421, 0.4639, 0.7484], ["P", "1a", 0.9462, 0.2508, 0.2295], ["Te", "1a", 0.6327, 0.6373, 0.0686], ["O", "1a", 0.0037, 0.188, 0.3976], ["O", "1a", 0.0462, 0.9197, 0.78], ["O", "1a", 0.0943, 0.3006, 0.0427], ["O", "1a", 0.0938, 0.7421, 0.2707], ["O", "1a", 0.1937, 0.3814, 0.4273], ["O", "1a", 0.201, 0.5951, 0.748], ["O", "1a", 0.2082, 0.5316, 0.0876], ["O", "1a", 0.24, 0.0814, 0.7676], ["O", "1a", 0.3713, 0.9475, 0.4555], ["O", "1a", 0.4402, 0.5236, 0.2052], ["O", "1a", 0.4533, 0.1555, 0.128], ["O", "1a", 0.467, 0.1719, 0.8019], ["O", "1a", 0.4974, 0.8036, 0.2178], ["O", "1a", 0.4994, 0.8246, 0.8913], ["O", "1a", 0.5352, 0.4748, 0.8026], ["O", "1a", 0.583, 0.0269, 0.555], ["O", "1a", 0.7262, 0.8963, 0.2447], ["O", "1a", 0.7566, 0.4375, 0.2507], ["O", "1a", 0.7684, 0.4754, 0.9139], ["O", "1a", 0.7676, 0.6314, 0.5755], ["O", "1a", 0.8493, 0.7194, 0.9605], ["O", "1a", 0.884, 0.2705, 0.735], ["O", "1a", 0.8946, 0.1026, 0.2246], ["O", "1a", 0.9363, 0.8322, 0.6106]], "relaxed_in": "r²SCAN+U (U = 2.5 eV on Fe)", "before_relaxation": {"source": "a calculated one from the Materials Project", "space_group": "R3", "cell": {"a": 8.665, "c": 21.236}, "sites": [["Cu", "3a", 0, 0, 0], ["Cu", "3a", 0, 0, 0.4908], ["Fe", "3a", 0, 0, 0.1353], ["Fe", "3a", 0, 0, 0.3462], ["Fe", "3a", 0, 0, 0.6336], ["P", "9b", 0.0046, 0.7115, 0.239], ["P", "9b", 0.0391, 0.3694, 0.4053], ["Te", "3a", 0, 0, 0.8477], ["O", "9b", 0.0215, 0.8407, 0.9105], ["O", "9b", 0.0239, 0.1853, 0.4126], ["O", "9b", 0.1387, 0.6696, 0.8459], ["O", "9b", 0.1403, 0.4651, 0.4699], ["O", "9b", 0.1402, 0.6762, 0.9663], ["O", "9b", 0.1444, 0.475, 0.3487], ["O", "9b", 0.1648, 0.6808, 0.235], ["O", "9b", 0.1676, 0.478, 0.7372]]}}, "values": {"formation_energy_eV_per_atom": -1.971, "energy_above_hull_meV_per_atom": 63, "band_gap_eV": 0.0, "states_at_fermi_level_per_eV_per_atom": 0.3, "unenhanced_sommerfeld_coefficient_mJ_per_K2_per_mol_of_atoms": 0.71, "density_g_per_cm3": 3.71, "volume_Å3_per_atom": 12.35, "magnetic_order": "ferrimagnetic", "kind_of_order_is_decided_in_this_method": false, "net_moment_μB_per_formula_unit": 4.0, "formation_energy_with_spin_orbit_eV_per_atom": -1.969, "band_gap_with_spin_orbit_eV": 0.0, "states_at_fermi_level_with_spin_orbit_per_eV_per_atom": 0.3, "dimensions_of_bonding": 3, "is_polar": true, "nearest_neighbours_Å": {"P–O": 1.49, "Cu–O": 1.89, "Fe–O": 1.9, "Te–O": 1.9}, "neighbours": {"Cu1": "6 O (3 at 2.10 to 2.18 and 3 at 2.46 to 2.52 Å)", "Cu2": "5 O (3 at 1.89 to 2.08 and 2 at 2.51 to 2.74 Å) [1 more O at 3.06 Å]", "Fe1": "6 O at 1.92 to 2.14 Å [FeO₆ octahedron, uneven bonds, angles 74 to 104°]", "Fe2 and Fe3": "6 O at 1.90 to 2.11 Å [FeO₆ octahedron, uneven bonds, angles 80 to 101°]", "P1, P2, P3, P4, P5 and P6": "4 O at 1.49 to 1.63 Å", "Te": "6 O at 1.90 to 1.93 Å [TeO₆ octahedron, angles 84 to 98°]", "O1, O3, O5, O7, O11, O12, O16 and O24": "1 P at 1.49 to 1.52 Å and 1 Fe at 1.90 to 1.97 Å (P–O–Fe 139 to 168°)", "O2": "1 P at 1.54 Å, 2 Cu at 2.10 and 2.74 Å and 1 Fe at 2.14 Å", "O4, O17, O20 and O22": "1 P at 1.50 to 1.52 Å, 1 Fe at 1.95 to 2.06 Å (P–O–Fe 130 to 152°) and 1 Cu at 2.46 to 2.52 Å", "O6, O8 and O23": "1 P at 1.54 Å, 1 Cu at 2.08 to 2.18 Å and 1 Fe at 2.05 to 2.11 Å", "O9 and O15": "1 P at 1.54 to 1.56 Å, 1 Cu at 1.89 to 1.91 Å and 1 Fe at 2.06 to 2.08 Å", "O10, O13, O14, O18, O19 and O21": "1 P at 1.58 to 1.63 Å and 1 Te at 1.90 to 1.93 Å (P–O–Te 130 to 148°)"}, "shortest_distances_of_other_pairs_Å": {"Cu–P": 2.77, "Cu–Fe": 3.07}, "lowest_mixture_of_other_formulas": [{"formula": "CuFe2(P2O7)2", "space_group": "P2_1/c", "share_of_atoms": 0.806, "formation_energy_eV_per_atom": -2.172, "structure_is_from": "the Materials Project"}, {"formula": "Te2O5", "space_group": "P2_1", "share_of_atoms": 0.074, "formation_energy_eV_per_atom": -1.107, "structure_is_from": "the Materials Project"}, {"formula": "Cu3(PO4)2", "space_group": "P-1", "share_of_atoms": 0.074, "formation_energy_eV_per_atom": -1.758, "structure_is_from": "the Materials Project"}, {"formula": "Fe2TeO6", "space_group": "P4_2/mnm", "share_of_atoms": 0.029, "formation_energy_eV_per_atom": -1.507, "structure_is_from": "the Materials Project"}, {"formula": "P2Te4O13", "space_group": "P2_1/c", "share_of_atoms": 0.015, "formation_energy_eV_per_atom": -1.643, "structure_is_from": "the Materials Project"}], "energy_above_that_mixture_meV_per_atom": 63}, "notes_on_the_results": {"notes": ["The crystal's relaxation moved far from the starting structure.", "The crystal's relaxation began in space group R3 with 36 atoms in the primitive cell, and didn't keep that symmetry.", "Through its 6 O, Cu1 shares faces with 2 Fe, and corners with 1 Cu (Cu–O–Cu 114°) and 6 P. Through its 5 O, Cu2 shares edges with 2 Fe and 2 P, and corners with 1 Cu (Cu–O–Cu 114°), 1 Fe and 1 P. Through its 6 O, Fe1 shares a face with 1 Cu, an edge with 1 Cu, and corners with 6 P. Through its 6 O, Fe2 shares an edge with 1 Cu, and corners with 6 P. Through its 6 O, Fe3 shares a face with 1 Cu, and corners with 1 Cu and 6 P. Through their 4 O, P1 and P5 each share an edge with 1 Cu, and corners with 1 Cu, 3 Fe and 1 Te. Through their 4 O, P2, P3 and P6 each share corners with 1 Cu, 3 Fe and 1 Te. Through its 4 O, P4 shares corners with 2 Cu, 3 Fe and 1 Te. Through its 6 O, Te shares corners with 6 P.", "The formation energy is relative to fcc Cu, Fe's fitted energy, black P (measured enthalpies usually start from red P or else from white P, which lies higher), trigonal Te and O₂'s fitted energy.", "No other structure of this formula was found to lie lower.", "The magnetic order is undecided, since the lowest states are too close to rank with confidence.", "The starting structure's symmetry leaves electrons in a partly filled degenerate level, so strains that split it were tried too, and led to this state.", "Occupations of the d shells' natural orbitals, out of 1 for each spin, with U = 2.5 eV on Fe: Fe2, majority 0.99 × 5 and minority 0.23, 0.20, 0.10, 0.09, 0.08; Fe1, majority 1.00, 0.99 × 4 and minority 0.21 × 2, 0.10 × 2, 0.08; Fe3, majority 1.00, 0.99 × 4 and minority 0.22, 0.20, 0.10, 0.09, 0.08.", "The electrons with a U may settle in several states, and this is the lowest that a search found in this cell.", "Any gap is under 0.05 eV. Its Fermi level lies less than 0.1 eV above a gap of about 0.7 eV, with 1 electron between them for every 36 atoms, and less than 0.1 eV below a gap of about 0.6 eV, with 1 hole between them for every 36 atoms.", "The crystal comes out as a metal with its U, which suits insulators: a U favours moments, and an order of charges or orbitals that would open a gap can be missed."]}, "run_times": {"relaxation_and_ground_state": ["The learned potential PET-OMat, first guess at the structure, which DFT may not use (36 atoms): 16 s on 4 vCPUs (AMD EPYC).", "r²SCAN+U single point, 30 runs: from 36 s (36 atoms, 4×4×4 k-mesh, light settings) to 3.9 min (36 atoms, 3×3×3 k-mesh, spin-polarised) on 16 vCPUs (AMD EPYC), summing to 35 min.", "r²SCAN+U search for the lowest filling of the orbitals, 4 runs (36 atoms, spin-polarised, light settings): from 79 s to 7.8 min (both of those: 8 k-points) on 4 vCPUs (AMD EPYC), summing to 19 min.", "r²SCAN+U relaxation (36 atoms, 98 k-points, spin-polarised, 10 steps): 11 min on 16 vCPUs (AMD EPYC).", "r²SCAN+U single point, 87 runs: from 23 s (36 atoms, 3×3×3 k-mesh, spin-polarised, light settings) to 6.0 min (72 atoms, 108 k-points, spin-polarised) on 16 vCPUs (AMD EPYC), summing to 1.9 h.", "r²SCAN+U relaxation, 5 runs (spin-polarised): from 4.3 min (36 atoms, 108 k-points, 6 steps) to 11 min (36 atoms, 108 k-points, 31 steps) on 16 vCPUs (AMD EPYC), summing to 40 min.", "r²SCAN+U single point with band energies, 2 runs (36 atoms, 6×6×6 k-mesh, spin-polarised): 3.1 min (bands at 14 k-points) and 7.0 min (bands at 260 k-points) on 16 vCPUs (AMD EPYC).", "r²SCAN+U single point with density of states (36 atoms, 60 k-points, 480-point k-mesh for the density of states, spin-polarised): 8.0 min on 16 vCPUs (Intel Xeon).", "r²SCAN+U+SOC single point with density of states (36 atoms, 60 k-points, 480-point k-mesh for the density of states): 1.7 h on 16 vCPUs (AMD EPYC).", "Together these used 86 vCPU-hours."]}}